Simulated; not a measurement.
{"material": "amorphous SiO₂/largely crystalline HfO₂ with an oxide layer of 50% Gd and 50% Y", "family": "dipole layers between amorphous silica and largely crystalline hafnia", "design": {"dopant": "Y", "codopant": "Gd", "share": 50}, "added_cations_1e14_per_cm2": {"Gd": 3.63, "Y": 3.63}, "method": "Learned potentials made this structure. NEP89 quenched the two films, and PET-MAD relaxed them, and then, with every mass set to 25 u, melted the middle of the stack at 5000 K, held it at 3200 K for 4.5 ps, cooled it to 1400 K in 9 ps and then to 100 K, and relaxed it. r²SCAN in VASP at 420 eV (PAW, Γ point, dipole correction) then relaxed it for up to 12 steps, towards 0.12 eV/Å. Atoms tagged 0 stayed where the potentials put them, and those tagged 2 moved as one body. A threshold shift is the vacuum step of a blank, which is the same stack with a layer of HfO₂, less this stack's. The learned potential is poor for open 4f shells, so it melted Y in place of Gd, and only the DFT relaxation tells the two apart. There Gd is trivalent, with its 4f electrons held in the core, so their levels are left out of the gap. Our DFT code has no PAW file of Eu, Gd or Yb with 4f in the core, so VASP calculated these cells. The undoped ones are our DFT code's.", "check_against_measurements": "This method missed its check: for six elements, differences between mean shifts were 0.32 V off, where 0.25 was allowed and predicting no change gives 0.44. That supports a large change's direction, and not its size. The other quantities are unchecked. Measured with Gd alone, in other stacks: about −0.35 V from a cap of unknown dose, though +0.11 V without the gate's silicon overlayer (Caraveo-Frescas et al., Applied Physics Letters, 2012). Measured with Y alone, in other stacks: −0.14 V for 0.1 nm of its oxide, and −0.22 V for 0.7 nm (Zheng et al., IEEE Transactions on Electron Devices, 2022).", "limits": "There is no silicon channel, gate metal or fixed charge, and the layer was put at the interface by hand. The potentials have no explicit long-range electrostatics. PET-MAD's energies favour large dipoles more than r²SCAN's do, so it probably exaggerates differences between layers. The slab's free faces can set its gap. The melt's height is fixed by an assumed volume for each oxide, which the added thickness mostly repeats.", "note": "This is one small glass. Its step scatters from glass to glass by 0.6 to 1.2 V, depending on the layer, so only the mean of many is a prediction. A state's shares are of its weight inside VASP's PAW spheres, and another division would give other shares.", "zero_of_the_shifts": "The blank only adds HfO₂ to HfO₂, which should shift nothing, yet its vacuum step lies 0.26 ± 0.05 V from that of the stack with no layer, for an unknown cause. So the zero of these shifts is unsure by about that much, and those from the blank were mostly more negative than the measured ones.", "threshold_shift_of_all_cells_V": {"mean": -0.5, "standard_error": 0.072, "cells": 128, "mean_from_the_stack_with_no_layer": -0.236}, "r2SCAN": {"vacuum_step_hafnia_less_silica_eV": -0.955, "slab_gap_eV": 4.28, "highest_filled_state_shares": {"O": 0.94, "Si": 0.0, "Hf": 0.06, "Gd": 0.0, "Y": 0.0}, "lowest_empty_state_shares": {"O": 0.15, "Si": 0.0, "Hf": 0.8, "Gd": 0.03, "Y": 0.02}, "threshold_shift_V": -0.835, "largest_force_left_eV_per_angstrom": 0.076, "dopants": {"Gd": {"effective_coordination_number": 5.52, "oxygen_bond_angstrom": 2.322, "share_of_its_oxygens_on_Si": 0.59, "share_of_its_oxygens_on_Hf": 0.47}, "Y": {"effective_coordination_number": 4.74, "oxygen_bond_angstrom": 2.24, "share_of_its_oxygens_on_Si": 0.38, "share_of_its_oxygens_on_Hf": 0.62}}, "Si_O_Si_bridges": 41, "oxygens_on_one_Si": 14, "O_O_bonds": 0}, "structure_from_the_learned_potentials": {"cell_angstrom": [10.5, 10.5, 29.0], "elements": "O O Si O Si O Si O O O O Si O Si O O Si O O O O O O Si O O O O Si O O O Si Si Si O O Si O O Si O Si O O Si Si O O Si O Si Si O Si Si O O O O O O O O O O O Si O O Si Si Hf O O Hf O Hf Hf O O O O O O Hf O Hf O O O O O Hf Hf O Hf Hf O O Hf Hf O O Hf Hf Hf O O Hf O Hf O O O O O O Hf Hf O O O Hf O Hf O O O O O O O O O O O O Hf O O O Hf Hf O O O Gd O O O Gd O Y Y O Gd O Y Gd O O O Y", "tags": "11100011000100101010111111001111011110100100110001010000101110011011010122222211221222221121222212211121121121211122221212121121112111112112112111111111111111111111", "positions_angstrom": [[5.258, 2.321, 12.588], [2.786, 5.628, 9.746], [10.399, 5.398, 11.749], [10.055, 2.446, 8.884], [4.059, 4.326, 5.934], [10.076, 6.903, 7.725], [2.153, 6.747, 10.661], [6.663, 0.553, 11.32], [9.13, 8.247, 5.847], [6.52, 6.773, 7.689], [8.006, 0.011, 5.779], [4.455, 8.741, 10.57], [5.602, 4.932, 5.868], [1.937, 6.441, 5.626], [1.197, 7.589, 9.675], [5.473, 0.71, 6.516], [5.315, 3.86, 13.385], [7.048, 4.171, 7.92], [6.813, 7.044, 12.161], [9.766, 10.467, 7.632], [8.993, 0.485, 10.149], [5.533, 7.864, 9.764], [3.911, 9.671, 9.367], [3.391, 0.699, 9.306], [4.86, 4.219, 9.538], [9.275, 6.533, 11.58], [3.003, 5.303, 5.088], [2.064, 6.485, 7.251], [8.268, 0.363, 11.607], [5.221, 3.443, 14.986], [2.148, 3.253, 9.37], [4.35, 4.982, 12.852], [3.913, 1.186, 6.36], [7.775, 6.738, 10.956], [6.489, 4.2, 9.465], [4.48, 1.562, 10.144], [1.309, 6.219, 11.944], [9.46, 9.825, 6.142], [7.259, 5.384, 10.211], [7.665, 1.368, 7.973], [1.809, 9.397, 5.883], [8.045, 7.803, 9.734], [6.841, 5.403, 6.865], [6.835, 9.361, 7.892], [8.437, 9.469, 12.356], [0.622, 3.044, 9.96], [6.793, 7.977, 8.747], [0.389, 10.054, 5.358], [3.007, 0.001, 5.651], [1.49, 0.719, 11.582], [3.948, 2.685, 5.642], [3.337, 4.342, 8.998], [1.074, 7.456, 8.086], [0.328, 6.162, 5.321], [9.141, 1.09, 8.648], [9.542, 6.713, 6.199], [2.477, 1.139, 12.769], [3.537, 4.511, 7.414], [1.975, 0.624, 10.039], [4.824, 9.355, 11.994], [0.052, 4.493, 10.419], [3.166, 1.264, 7.806], [1.465, 8.93, 7.446], [6.796, 2.87, 10.329], [3.379, 7.633, 11.199], [2.218, 7.992, 5.121], [3.64, 8.425, 14.464], [5.775, 1.853, 11.057], [8.254, 5.712, 6.086], [0.612, 2.176, 11.381], [6.946, 0.243, 7.022], [3.235, 0.469, 16.852], [9.95, 8.874, 23.475], [2.947, 2.377, 21.906], [8.196, 4.781, 23.902], [8.199, 0.966, 22.386], [9.945, 2.379, 21.903], [4.698, 0.966, 22.39], [5.823, 5.754, 16.398], [10.479, 5.958, 17.477], [2.947, 7.624, 21.89], [1.198, 10.018, 23.907], [7.937, 5.852, 20.289], [8.202, 10.023, 23.907], [9.949, 5.097, 22.087], [6.449, 8.875, 23.479], [6.447, 10.351, 22.097], [1.2, 6.212, 22.37], [6.168, 0.024, 14.857], [8.392, 0.706, 20.276], [4.695, 10.022, 23.912], [8.504, 9.32, 16.542], [9.954, 7.625, 21.887], [2.949, 3.63, 23.488], [6.448, 3.633, 23.483], [8.196, 2.337, 23.859], [3.087, 2.396, 19.728], [9.947, 3.631, 23.485], [9.95, 10.351, 22.091], [6.382, 6.233, 14.576], [6.382, 9.702, 16.697], [8.21, 5.278, 14.185], [4.7, 2.335, 23.863], [7.375, 2.793, 19.335], [6.638, 7.348, 19.225], [1.198, 0.966, 22.385], [9.772, 2.071, 19.694], [1.207, 6.092, 20.237], [1.198, 7.576, 23.845], [9.88, 5.965, 19.426], [1.199, 4.775, 23.903], [3.095, 5.717, 19.534], [6.291, 5.288, 18.31], [0.408, 8.363, 16.064], [6.448, 5.098, 22.082], [8.201, 7.582, 23.841], [6.444, 2.377, 21.902], [2.95, 5.095, 22.089], [6.536, 0.842, 19.453], [8.199, 6.215, 22.368], [6.203, 7.589, 17.124], [4.7, 4.779, 23.903], [8.182, 5.393, 16.226], [2.948, 8.873, 23.477], [10.277, 0.392, 14.754], [9.222, 7.286, 16.529], [1.194, 2.332, 23.86], [4.992, 6.382, 20.229], [3.886, 5.648, 16.168], [3.463, 1.708, 17.865], [6.45, 7.628, 21.889], [3.062, 7.138, 18.309], [8.824, 3.201, 14.994], [9.817, 3.993, 19.124], [1.196, 1.576, 20.117], [9.983, 4.563, 13.062], [4.702, 7.581, 23.841], [4.437, 3.884, 20.099], [6.377, 4.29, 20.039], [2.948, 10.349, 22.094], [2.508, 4.04, 18.495], [4.68, 1.13, 20.223], [4.699, 6.214, 22.368], [10.321, 10.36, 16.589], [8.654, 1.545, 12.699], [6.942, 4.015, 13.195], [0.699, 9.916, 12.015], [3.131, 3.476, 16.263], [8.638, 7.417, 18.546], [1.811, 10.217, 17.098], [9.92, 1.552, 17.718], [0.09, 2.432, 13.73], [6.578, 0.971, 17.49], [9.915, 3.814, 16.834], [10.054, 8.897, 13.471], [1.102, 3.367, 15.541], [7.193, 1.924, 14.314], [4.277, 9.72, 16.908], [4.899, 7.104, 13.129], [4.101, 10.474, 13.77], [3.285, 1.247, 15.441], [6.444, 9.322, 19.024], [9.184, 7.046, 14.464], [2.704, 7.959, 16.426]]}, "structure_after_r2SCAN": {"cell_angstrom": [10.5, 10.5, 29.0], "elements": "O O Si O Si O Si O O O O Si O Si O O Si O O O O O O Si O O O O Si O O O Si Si Si O O Si O O Si O Si O O Si Si O O Si O Si Si O Si Si O O O O O O O O O O O Si O O Si Si Hf O O Hf O Hf Hf O O O O O O Hf O Hf O O O O O Hf Hf O Hf Hf O O Hf Hf O O Hf Hf Hf O O Hf O Hf O O O O O O Hf Hf O O O Hf O Hf O O O O O O O O O O O O Hf O O O Hf Hf O O O Gd O O O Gd O Y Y O Gd O Y Gd O O O Y", "tags": "11100011000100101010111111001111011110100100110001010000101110011011010122222211221222221121222212211121121121211122221212121121112111112112112111111111111111111111", "positions_angstrom": [[5.335, 2.332, 12.576], [2.818, 5.637, 9.755], [10.419, 5.408, 11.734], [10.055, 2.446, 8.884], [4.059, 4.326, 5.934], [10.076, 6.903, 7.725], [2.177, 6.758, 10.66], [6.713, 0.543, 11.316], [9.13, 8.247, 5.847], [6.52, 6.773, 7.689], [8.006, 0.011, 5.779], [4.471, 8.738, 10.56], [5.602, 4.932, 5.868], [1.937, 6.441, 5.626], [1.214, 7.587, 9.673], [5.473, 0.71, 6.516], [5.427, 3.856, 13.377], [7.048, 4.171, 7.92], [6.79, 7.102, 12.112], [9.766, 10.467, 7.632], [9.022, 0.476, 10.147], [5.53, 7.85, 9.748], [3.934, 9.659, 9.342], [3.425, 0.691, 9.302], [4.871, 4.208, 9.536], [9.259, 6.508, 11.59], [3.003, 5.303, 5.088], [2.064, 6.485, 7.251], [8.315, 0.358, 11.616], [5.346, 3.411, 14.972], [2.154, 3.262, 9.357], [4.44, 4.976, 12.872], [3.913, 1.186, 6.36], [7.776, 6.745, 10.947], [6.501, 4.198, 9.466], [4.52, 1.545, 10.142], [1.32, 6.237, 11.935], [9.46, 9.825, 6.142], [7.262, 5.385, 10.214], [7.665, 1.368, 7.973], [1.809, 9.397, 5.883], [8.056, 7.798, 9.717], [6.841, 5.403, 6.865], [6.835, 9.361, 7.892], [8.502, 9.451, 12.343], [0.629, 3.057, 9.943], [6.793, 7.977, 8.747], [0.389, 10.054, 5.358], [3.007, 0.001, 5.651], [1.528, 0.749, 11.59], [3.948, 2.685, 5.642], [3.349, 4.346, 8.999], [1.074, 7.456, 8.086], [0.328, 6.162, 5.321], [9.141, 1.09, 8.648], [9.542, 6.713, 6.199], [2.488, 1.234, 12.782], [3.537, 4.511, 7.414], [2.023, 0.618, 10.061], [4.854, 9.378, 11.965], [0.07, 4.511, 10.4], [3.166, 1.264, 7.806], [1.465, 8.93, 7.446], [6.826, 2.862, 10.311], [3.392, 7.648, 11.21], [2.218, 7.992, 5.121], [3.698, 8.455, 14.462], [5.822, 1.84, 11.049], [8.254, 5.712, 6.086], [0.631, 2.184, 11.353], [6.946, 0.243, 7.022], [3.322, 0.501, 16.866], [10.151, 9.047, 23.424], [3.147, 2.549, 21.855], [8.396, 4.953, 23.851], [8.4, 1.139, 22.336], [10.145, 2.552, 21.852], [4.898, 1.139, 22.339], [5.975, 5.854, 16.4], [10.606, 6.018, 17.461], [3.147, 7.797, 21.839], [1.399, 10.191, 23.856], [8.127, 5.959, 20.254], [8.402, 10.196, 23.857], [10.149, 5.27, 22.036], [6.65, 9.048, 23.428], [6.648, 10.524, 22.047], [1.4, 6.385, 22.319], [6.251, -0.009, 14.844], [8.57, 0.877, 20.237], [4.896, 10.195, 23.862], [8.611, 9.357, 16.503], [10.154, 7.798, 21.836], [3.149, 3.803, 23.437], [6.648, 3.806, 23.432], [8.397, 2.51, 23.808], [3.293, 2.507, 19.708], [10.147, 3.804, 23.434], [10.15, 10.524, 22.04], [6.52, 6.255, 14.562], [6.493, 9.759, 16.689], [8.327, 5.274, 14.203], [4.9, 2.508, 23.812], [7.473, 2.912, 19.246], [6.817, 7.452, 19.198], [1.399, 1.138, 22.334], [10.01, 2.166, 19.678], [1.393, 6.213, 20.194], [1.399, 7.749, 23.795], [10.063, 6.053, 19.407], [1.399, 4.947, 23.852], [3.287, 5.797, 19.537], [6.436, 5.407, 18.303], [0.496, 8.411, 16.059], [6.649, 5.271, 22.031], [8.402, 7.755, 23.79], [6.644, 2.55, 21.852], [3.151, 5.268, 22.038], [6.733, 0.966, 19.372], [8.4, 6.388, 22.317], [6.367, 7.676, 17.106], [4.9, 4.952, 23.853], [8.284, 5.449, 16.246], [3.148, 9.046, 23.427], [10.337, 0.449, 14.806], [9.328, 7.329, 16.52], [1.394, 2.504, 23.809], [5.182, 6.506, 20.209], [4.054, 5.73, 16.096], [3.568, 1.745, 17.873], [6.651, 7.8, 21.838], [3.28, 7.169, 18.272], [8.93, 3.272, 15.02], [10.004, 4.075, 19.146], [1.409, 1.678, 20.114], [10.048, 4.568, 13.054], [4.902, 7.754, 23.79], [4.622, 4.016, 20.07], [6.553, 4.412, 20.025], [3.149, 10.522, 22.043], [2.689, 4.126, 18.501], [4.905, 1.282, 20.183], [4.899, 6.386, 22.317], [10.416, 10.39, 16.616], [8.71, 1.525, 12.717], [7.051, 4.038, 13.195], [0.768, 9.944, 12.074], [3.263, 3.538, 16.246], [8.812, 7.513, 18.532], [1.906, 10.231, 17.113], [10.097, 1.612, 17.718], [0.231, 2.453, 13.738], [6.762, 1.058, 17.4], [10.038, 3.877, 16.844], [10.09, 8.947, 13.528], [1.213, 3.477, 15.536], [7.292, 1.93, 14.4], [4.399, 9.778, 16.915], [4.949, 7.096, 13.171], [4.17, 10.511, 13.758], [3.334, 1.279, 15.452], [6.637, 9.433, 18.979], [9.303, 7.042, 14.469], [2.802, 7.988, 16.412]]}, "run_times": ["melt and quench of 2 cells with the learned potential PET-MAD, 64 runs (164 atoms): 1,919 to 4,267 s each on 4 vCPUs (AMD EPYC, Intel Xeon).", "r²SCAN relaxation in VASP, 128 runs (164 atoms): 941 to 3,904 s each on 16 vCPUs (AMD EPYC, Intel Xeon).", "HSE06 single point in VASP, 4 runs (164 atoms): 1,253 to 2,311 s each on 16 vCPUs (AMD EPYC, Intel Xeon)."]}